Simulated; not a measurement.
{"formula": "C12OBr10", "space_group": "P-1", "property": "orbital make-up of the electronic states", "method": {"name": "r²SCAN+rVV10, with Löwdin's projections of the states", "program": "our DFT code", "known_error": "In our tests on 61 crystals, our DFT code and VASP agreed within 0.05 eV on a centre and 1 point on a share nine times in ten, but another choice of orbitals often changes a share by 10 to 60% of itself, and typically moves a centre by 0.1 eV, or by 0.3 for an early metal's d and 0.7 for a metal's p."}, "notes": ["Our DFT code projects the states on free atoms' orbitals, made orthogonal by Löwdin's method, and our own script averages over energy, so counts and shares are approximate.", "A shell's centre is the mean energy of the middle 80% of its filled states, over all its element's atoms, and its marks are the means around their 10% and 90% points. Its count includes its share of the bonds, so a formally empty shell has one too.", "Energies are from the valence-band top, and states are counted down to −12 eV. A shell may have gaps between its marks, so its centre is a mean and needn't be a level. Weight in a distant band can pull a mark far out, and the centre too.", "The shares of the highest filled and the lowest empty state are means over any states that are degenerate with them. Those within 0.3 eV can differ, since a flatter band nearby can outweigh that state.", "The rest of the states lies in shells that aren't named, such as most elements' outer s, or in no orbital, as between the atoms.", "These states are calculated without spin–orbit coupling, which would split Br 4p.", "The remaining notes are on the crystal's structure and ground state.", "In a crystal of molecules, the gap in r²SCAN+rVV10 was typically 35 to 45% narrower than by G₀W₀ in our tests."], "caution": "Some of these results are doubtful; see the notes after them.", "values": {"filled_shells": {"C 2p": {"electrons_per_atom": 2.5, "centre_eV": -5.42, "lower_mark_eV": -9.7, "upper_mark_eV": -1.0}, "O 2p": {"electrons_per_atom": 4.2, "centre_eV": -5.49, "lower_mark_eV": -10.1, "upper_mark_eV": -1.7}, "Br 4p": {"electrons_per_atom": 4.9, "centre_eV": -2.6, "lower_mark_eV": -5.8, "upper_mark_eV": -0.7}}, "shares_within_0.3_eV_of_the_valence_band_top_percent": {"Br 4p": 50, "C 2p": 43, "O 2p": 5, "the rest": 1}, "shares_within_0.3_eV_of_the_conduction_band_bottom_percent": {"Br 4p": 44, "C 2p": 27, "O 2p": 1, "the rest": 28}, "shares_of_the_highest_filled_state_percent": {"C 2p": 46, "Br 4p": 45, "O 2p": 7, "the rest": 1}, "shares_of_the_lowest_empty_state_percent": {"Br 4p": 42, "C 2p": 27, "O 2p": 1, "the rest": 31}}, "structure": {"cell": {"a": 8.23, "b": 8.922, "c": 14.31, "alpha": 80.16, "beta": 84.18, "gamma": 63.39}, "sites": [["C", "2i", 0.0063, 0.257, 0.3905], ["C", "2i", 0.0297, 0.6358, 0.1427], ["C", "2i", 0.0365, 0.3587, 0.182], ["C", "2i", 0.0415, 0.2069, 0.4874], ["C", "2i", 0.1125, 0.5891, 0.875], ["C", "2i", 0.1133, 0.4681, 0.1869], ["C", "2i", 0.1277, 0.3086, 0.9088], ["C", "2i", 0.1275, 0.1606, 0.3242], ["C", "2i", 0.1903, 0.0552, 0.5185], ["C", "2i", 0.1968, 0.4223, 0.9191], ["C", "2i", 0.2769, 0.0092, 0.3555], ["C", "2i", 0.3077, 0.9553, 0.4522], ["O", "2i", 0.105, 0.1967, 0.2282], ["Br", "2i", 0.1118, 0.6555, 0.4233], ["Br", "2i", 0.128, 0.7846, 0.1543], ["Br", "2i", 0.2002, 0.7478, 0.8826], ["Br", "2i", 0.2093, 0.5509, 0.6479], ["Br", "2i", 0.232, 0.9855, 0.649], ["Br", "2i", 0.2476, 0.0818, 0.9656], ["Br", "2i", 0.3298, 0.3844, 0.2531], ["Br", "2i", 0.4076, 0.3517, 0.9878], ["Br", "2i", 0.4328, 0.8843, 0.2624], ["Br", "2i", 0.4914, 0.2485, 0.5073]], "relaxed_in": "r²SCAN+rVV10", "starting_structure": "a measured one from the Crystallography Open Database"}, "ground_state": {"method": "r²SCAN+rVV10", "program": "our DFT code", "energy_above_hull_meV_per_atom": 264, "magnetic_order": "none"}, "notes_on_the_results": {"notes": ["What a shell has below the lowest energy that is counted, as in the 2s bands of N, O and F, is left out, so its count can be short. That limit may run through a band here, so the marks and centres of O 2p may depend on it."]}, "run_times": {"this_property": ["Our DFT code, r²SCAN+rVV10 single point with density of states (46 atoms, 48 k-points, 224-point k-mesh for the density of states): 3.1 min on 16 vCPUs (AMD EPYC)."]}}